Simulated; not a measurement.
{"formula": "ReP3", "space_group": "Pnma", "property": "band gap under pressure", "method": {"name": "r²SCAN, from cells of slightly less and more volume with the shape and atoms relaxed, at 0 K", "program": "dft", "known_error": "In our tests of r²SCAN on nine mostly stiff crystals without moments, the gap's dE/d ln V was on average 1.0 eV from the measured one and its dE/dP 7 meV per GPa, though a soft crystal's error per GPa can be many times that."}, "notes": ["The remaining notes are on the crystal's structure and ground state.", "The ground state's two gaps alone don't show whether spin–orbit coupling has inverted the bands.", "With spin–orbit coupling a gap in r²SCAN is usually too narrow, unless the bands are inverted, so it needn't be nearer the real one than the gap without."], "caution": "Some of these results are doubtful; see the notes after them.", "structure": {"cell": {"a": 15.386, "b": 3.147, "c": 5.13}, "sites": [["Re", "4c", 0.1502, 0.25, 0.1505], ["P", "4c", 0.0129, 0.25, 0.3536], ["P", "4c", 0.2934, 0.25, 0.9789], ["P", "4c", 0.3821, 0.25, 0.323]], "relaxed_in": "r²SCAN", "starting_structure": "a calculated one from the Materials Project"}, "values": {"gap_slope_with_pressure_meV_per_GPa": 1.8, "gap_slope_with_log_volume_eV": -0.32, "least_direct_gap_slope_with_log_volume_eV": -0.32, "hydrostatic_bulk_modulus_GPa": 178}, "ground_state": {"method": "r²SCAN", "program": "dft", "energy_above_hull_meV_per_atom": 13, "band_gap_eV": 0.24, "band_gap_with_spin_orbit_eV": 0.11, "magnetic_order": "none"}, "notes_on_the_results": {"notes": ["With 1% less and more volume (steps of 0.01 in ln V), and the shape and atoms relaxed, the pressure changes by +1.82 and −1.74 GPa, which is a bulk modulus of 178 GPa. Each 1% of volume changes a by 0.28%, b by 0.48% and c by 0.24%.", "The r²SCAN gap changes by +4 meV when squeezed and by −3 meV when stretched, so dE/d ln V is −0.32 eV and dE/dP is 1.8 meV per GPa.", "The gap stays direct, so the least direct gap has nearly the same slope.", "A slope of under 1 eV in the volume is within the method's error, so even its sign is unsure.", "Spin–orbit coupling more than halves the gap in r²SCAN, so these values, which leave it out, may be far off.", "The remaining notes are on the crystal's structure and ground state.", "In r²SCAN, a gap as narrow as this crystal's is often half the real one, or less."]}, "run_times": {"this_property": ["r²SCAN relaxation in a fixed cell, 6 runs (16 atoms, 144 k-points): from 6 s (1 step) to 16 s (5 steps) on 16 vCPUs (AMD EPYC), summing to 78 s.", "r²SCAN single point with band energies, 3 runs (16 atoms, bands at 130 k-points): from 11 s (108 k-points) to 16 s (100 k-points) on 16 vCPUs (AMD EPYC), summing to 40 s.", "Together these used 31 vCPU-minutes."]}}